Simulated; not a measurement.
{"formula": "C4H6N4O2", "space_group": "Cmcm", "property": "spin–orbit splittings at the band edges", "method": {"name": "r²SCAN with spin–orbit coupling", "program": "dft", "known_error": "In our tests on 11 semiconductors with no atom heavier than tellurium, r²SCAN's split-off energies were typically 5% under the measured ones (in Carrier and Wei, arXiv:cond-mat/0403409), while its gaps are usually too narrow, and its spin splittings have had only one test against measurement (Sakano et al., arXiv:1205.3005)."}, "notes": ["The bands, and so the gap, were made self-consistent with spin–orbit coupling, with no atom moved.", "The crystal has an inversion, which with time reversal keeps every level twofold, so no band's spins are split.", "Coordinates of k are in the reciprocal axes of the conventional cell.", "The remaining notes are on the crystal's structure and ground state.", "In a crystal of molecules, the gap in r²SCAN+rVV10 was typically 35 to 45% narrower than by G₀W₀ in our tests."], "structure": {"cell": {"a": 7.403, "b": 6.997, "c": 10.548}, "sites": [["C", "8f", 0, 0.2019, 0.0679], ["C", "8g", 0.1057, 0.0508, 0.25], ["H", "8g", 0.1655, 0.9088, 0.25], ["H", "16h", 0.2231, 0.3377, 0.5974], ["O", "8f", 0, 0.2801, 0.5381], ["N", "16h", 0.1493, 0.1519, 0.1345]], "relaxed_in": "r²SCAN+rVV10", "starting_structure": "a measured one from the Crystallography Open Database"}, "values": {"r²SCAN_gap_without_the_coupling_eV": 5.38, "r²SCAN_gap_with_the_coupling_eV": 5.38, "valence_top_at": "Γ", "conduction_bottom_at": "zone-boundary point k = (1, 0, 0)", "valence_spin_splitting_meV": 0, "valence_spin_splitting_coefficient_α_eV_Å": 0, "conduction_spin_splitting_meV": 0, "conduction_spin_splitting_coefficient_α_eV_Å": 0}, "ground_state": {"method": "r²SCAN+rVV10", "program": "dft", "energy_above_hull_meV_per_atom": 77, "magnetic_order": "none"}, "notes_on_the_results": {"notes": ["Without the coupling, neither edge is a threefold level that lies clear of the other bands, so no split-off energy is given.", "The remaining notes are on the crystal's structure and ground state.", "Its volume ends 7% smaller and its cell's b ends 7% shorter than in the measured structure from which it began. The calculation leaves out thermal and zero-point expansion."]}, "run_times": {"this_property": ["r²SCAN single point (32 atoms, 48 k-points): 8 s on 4 vCPUs (AMD EPYC).", "r²SCAN single point (32 atoms, 144 k-points): 7 s on 16 vCPUs (AMD EPYC).", "r²SCAN single point with band energies (32 atoms, 48 k-points, bands at 58 k-points): 9 s on 16 vCPUs (AMD EPYC).", "r²SCAN single point with band energies (32 atoms, 48 k-points, bands at 8 k-points): 10 s on 4 vCPUs (AMD EPYC).", "r²SCAN+SOC single point with band energies (32 atoms, 48 k-points, with a search for the band edges over many further k-points): 14 s on 16 vCPUs (AMD EPYC).", "Together these used 9.2 vCPU-minutes."]}}